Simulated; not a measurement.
{"property": "migration barrier of a dopant or an impurity", "host": "TiN", "host_structure": "rock-salt", "guest": "Pd", "defect": "Pd on a site of Ti, paired with a vacancy of Ti", "definition": "The highest point of the lowest path that was found on which the guest can travel without end in at least one direction, counted from the defect's lowest form (a form is a relaxed local minimum). As for diffusion in equilibrium, the path needn't pass through that form, though a guest that starts there has to get out of it first. Only paths on which the vacancy stays within 4.3 Å of the guest's site count, so the path has any way that the vacancy needs round the guest as well as their exchange. At most one host atom may be on a site of another element, and it has to stay near the guest. It leaves out the energy to form the vacancy.", "method": "Plane-wave PAW DFT in our DFT code, on the host's r²SCAN lattice, with the supercell fixed and all atoms free. Forms were relaxed from many starts and joined by climbing-image elastic bands, in r²SCAN at 420 eV, in 128 sites with 2×2×2 k-points. In all it took 13 relaxations and 14 bands in r²SCAN. r²SCAN's barrier is from single points on the deciding structures, at 520 eV with 4×4×4 k-points. It has no spin polarisation. There is no zero-point, thermal, spin–orbit or added dispersion term.", "known_errors": "r²SCAN missed 10 measured activation energies of solutes in Cu and Al by 0.23 eV on average (at worst 0.56 too low). No other host was checked. The search can miss a lower form or path. A second one, with other random starts and twice the effort, moved 3 of 97 barriers by over 0.1 eV. VASP, on the same structures, came within 0.02 eV of 18 r²SCAN barriers of closed-shell defects in hosts with a gap, on average, and 0.11 at worst.", "migration_barrier_eV": {"r2SCAN": 2.92}, "r2SCAN_barrier_is_for_travel": "in all three dimensions", "highest_hop_in_which_the_guest_moves": {"top_over_the_lowest_form_eV": {"r2SCAN": 0.43}, "top_over_its_own_lower_end_in_r2SCAN_as_relaxed_eV": 0.46}, "directions": {"about": "These are r²SCAN's as relaxed, and those by extent count from form A. Directions and planes are in the conventional cell, and stand for their equivalents, which together may span more dimensions than one path does. All but the lowest had a lighter search, and so are upper bounds.", "r2SCAN_barriers_by_extent_of_travel_eV": {"in all three dimensions": 2.9}}, "path": {"about": "Structures and energies here are r²SCAN's as relaxed, before the final single points, and energies count from form A. A letter stands for all of a form's copies by symmetry, and a hop may be taken either way. Up to five of the lowest forms are listed, with those on the path. Other atoms than those named may lie well off their sites.", "forms": {"A": {"r2SCAN_energy_eV": 0.0, "is": "Pd 0.6 Å from a site of Ti, with a site of Ti empty 3.0 Å from its own. Nearest to the guest are 2 N at 2.01 to 2.02 Å and 2 N at 2.33 Å."}, "B": {"r2SCAN_energy_eV": 0.05, "is": "Pd 0.4 Å from a site of Ti, with a site of Ti empty 4.2 Å from its own. Nearest to the guest are 1 N at 2.01 Å and 4 N at 2.31 to 2.32 Å."}, "C": {"r2SCAN_energy_eV": 3.45, "is": "Pd between the sites, which leaves two sites empty, 3.0 Å apart. Nearest to the guest are 1 N at 2.00 Å, 2 N at 2.25 to 2.31 Å and 1 Ti at 2.48 Å."}, "D": {"r2SCAN_energy_eV": 3.87, "is": "Pd 0.9 Å from a site of Ti, with a site of N empty 2.1 Å from its own, and a host atom on another element's site. Nearest to the guest are 1 N at 1.99 Å and 3 N at 2.24 to 2.42 Å."}}, "hops": [{"hop": 1, "between": ["A", "A"], "largest_moves": "Pd by 1.8 Å", "r2SCAN_energies_along_it_eV": [0.0, 0.22, 0.46, 0.35, 0.1, 0.01]}, {"hop": 2, "between": ["A", "A"], "largest_moves": "Ti by 2.9 Å and Pd by 0.6 Å", "r2SCAN_energies_along_it_eV": [0.0, 0.31, 0.93, 2.16, 2.9, 2.88, 2.71, 1.57, 0.73, 0.19, 0.0], "is_the_highest": true}], "a_sequence_of_hops_that_repeats": [1, 2], "at_the_highest_saddle": "Nearest to the guest are 4 N at 2.02 to 2.38 Å."}, "r2SCAN_as_relaxed_by_sites_in_the_supercell_eV": {"128": 2.9}, "structures": {"about": "The cells are the host's r²SCAN ones. The atoms are those within 4.5 Å of the guest, in Å from it, as r²SCAN relaxed them. The saddle needn't lie beside the lowest form.", "space_group": "Fm-3m (225)", "conventional_cell_ang": [[4.233, 0.0, 0.0], [0.0, 4.233, 0.0], [0.0, 0.0, 4.233]], "supercell_ang": [[0.0, 8.465, 8.465], [8.465, 0.0, 8.465], [8.465, 8.465, 0.0]], "lowest_form": ["Pd 0.00 0.00 0.00", "N -0.59 1.93 0.00", "N 1.93 -0.59 0.00", "N -0.46 -0.46 2.24", "N -0.46 -0.46 -2.24", "Ti -0.38 1.68 2.07", "Ti 1.68 -0.38 2.07", "N -0.45 -2.66 0.00", "N -2.66 -0.45 0.00", "Ti -0.38 1.68 -2.07", "Ti 1.68 -0.38 -2.07", "Ti -2.55 1.64 0.00", "Ti 1.64 -2.55 0.00", "N 1.69 1.69 -2.18", "N 1.69 1.69 2.18", "Ti -2.52 -0.44 -2.09", "Ti -0.44 -2.53 -2.09", "Ti -2.53 -0.44 2.09", "Ti -0.44 -2.53 2.09", "Ti -2.52 -2.52 0.00", "N -2.54 1.68 2.11", "N 1.68 -2.54 2.11", "N -2.54 1.68 -2.11", "N 1.68 -2.54 -2.11", "Ti -0.36 3.83 -0.01", "Ti 3.83 -0.36 -0.01", "N -2.55 -2.55 2.11", "N -2.55 -2.55 -2.11", "N 1.69 3.88 0.00", "N 3.88 1.69 0.00", "Ti -0.42 -0.43 -4.28", "Ti -0.43 -0.43 4.28", "N -0.43 3.80 -2.12", "N 3.80 -0.43 -2.12", "N -0.43 3.80 2.12", "N 3.80 -0.43 2.12"], "highest_saddle": ["Pd 0.00 0.00 0.00", "N 0.15 -1.99 0.34", "N 0.15 0.44 -2.04", "N -2.13 0.42 0.31", "N 2.29 0.47 0.45", "N 0.22 0.39 2.51", "Ti 0.91 1.90 1.45", "Ti 0.14 -1.80 -1.88", "Ti -1.99 -1.75 0.29", "Ti -1.98 0.39 -1.83", "N -0.04 2.72 0.10", "Ti 2.23 -1.73 0.30", "Ti 2.23 0.45 -1.75", "Ti 0.13 -1.75 2.41", "Ti -1.95 0.43 2.38", "Ti 0.17 2.50 -1.86", "N -1.97 -1.75 -1.83", "Ti -2.02 2.50 0.31", "N 2.24 -1.72 -1.81", "Ti 2.42 0.24 2.52", "N -1.96 -1.72 2.40", "N -1.99 2.50 -1.84", "N 2.27 -1.78 2.42", "N 2.24 2.50 -1.89", "Ti 0.15 -3.95 0.29", "N -2.01 2.50 2.40", "Ti 0.15 0.38 -4.02", "Ti -4.15 0.39 0.29", "N 2.38 2.49 2.52", "N 0.14 -3.87 -1.84", "N 0.15 -1.76 -3.96", "N -1.99 -3.86 0.29", "Ti 4.34 0.45 0.30", "N -1.97 0.37 -3.94", "N -4.09 -1.75 0.29", "N 2.26 -3.86 0.29", "N -4.08 0.37 -1.82"]}, "warnings_in_any_run_including_those_set_aside": {"cutoff_below_recommended": "The cutoff of 420 eV is below the recommended 500 eV.", "neb_end_point": "The last end point has a residual force of 0.109 eV/Å, so the barrier from this end point is underestimated."}, "run_times": ["a stretch of the search, which is many r²SCAN relaxations and elastic bands, in our DFT code, 3 runs (127 atoms): 1,311 to 6,192 s each on 16 vCPUs (AMD EPYC).", "r²SCAN single point, at the higher cutoff and on the finer mesh, in our DFT code, 4 runs (127 atoms): 359 to 417 s each on 16 vCPUs (AMD EPYC)."]}